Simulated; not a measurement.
{"formula": "SrSn(PO4)2", "space_group": "C2/m", "property": "large polarons", "method": {"name": "r²SCAN, by Fröhlich's model and Feynman's solution of it, from the band masses, the Born charges and the vibrations at Γ", "program": "dft", "known_error": "In our tests on six simple semiconductors and halides, the electrons' coupling lay within 20% of the value that follows from measurements in five (listed by Devreese, arXiv:cond-mat/0004497) and was half of it in CuCl (whose measured phonon we took from memory), and holes, edges of d or f bands and compounds of Pb, Bi or Po weren't tested."}, "notes": ["The values leave out spin–orbit coupling.", "The remaining notes are on the crystal's structure and ground state.", "The gap in r²SCAN is typically 20 to 30% too narrow, by our tests."], "caution": "Some of these results are doubtful; see the notes after them.", "structure": {"cell": {"a": 8.074, "b": 5.26, "c": 7.539, "beta": 93.51}, "sites": [["Sr", "2a", 0, 0, 0], ["Sn", "2c", 0, 0, 0.5], ["P", "4i", 0.3685, 0, 0.7183], ["O", "4i", 0.2453, 0, 0.5559], ["O", "4i", 0.2996, 0, 0.8993], ["O", "8j", 0.0204, 0.2591, 0.2977]], "relaxed_in": "r²SCAN", "starting_structure": "a calculated one from the Open Quantum Materials Database"}, "values": {"electron_frohlich_coupling": null, "electron_polaron_binding_meV": null, "electron_polaron_mass_m_e": null, "hole_frohlich_coupling": null, "hole_polaron_binding_meV": null, "hole_polaron_mass_m_e": null, "mean_longitudinal_polar_phonon_meV": null}, "ground_state": {"method": "r²SCAN", "program": "dft", "energy_above_hull_meV_per_atom": 0, "magnetic_order": "none"}, "notes_on_the_results": {"notes": ["A vibration at Γ is too near zero to tell whether the crystal would distort. It lies at 21i cm⁻¹, and its kinetic energy is 53% Sr and 40% O. The model can't be solved with that vibration. ε∞, which doesn't depend on the vibrations, is 2.77."]}, "run_times": {"this_property": ["r²SCAN DFPT Γ-point phonons, permittivity and Born charges with their ground state (12 atoms, 63 k-points, further k-points of its own for the field's response): 36 s on 16 vCPUs (Intel Xeon).", "r²SCAN single point with band energies, 2 runs (12 atoms, 63 k-points, bands at 105 k-points): 4 to 6 s each on 16 vCPUs.", "r²SCAN single point with band energies, 3 runs (12 atoms, 63 k-points, bands at 15 k-points): 11 to 12 s each on 4 vCPUs (Intel Xeon), summing to 34 s.", "Together these used 15 vCPU-minutes."]}}